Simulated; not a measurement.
{"material": "amorphous B₀.₉Ti₀.₁O₁.₅₅ on GaAs", "family": "amorphous insulators on silicon, germanium and other cubic channels", "design": {"channel": "GaAs", "host": "B", "guest": "Ti", "share": 0.1, "nitrogen": 0}, "what": "one periodic stack of amorphous B₀.₉Ti₀.₁O₁.₅₅ and GaAs(001), with two interfaces", "formula": "Ga48Ti6As40B56O108", "method": "A stack is periodic, with two abrupt interfaces on GaAs(001), and has no native oxide, interlayer, hydrogen or fixed charge. Both of the channel's faces end in Ga. The insulator has just enough extra anions to take the electrons of the faces' cut bonds. The insulator was melted and quenched between the faces by the learned potential PET-MAD, with every mass set to 25 u, under restraints that keep the channel whole, its back bonds free of anions, the anions apart and the film unpolarised. Then r²SCAN relaxed it for up to about eight steps at one k-point, with the channel's inner planes held, and lined up the two sides by the potentials at their atoms. The insulator's edges are medians over 6 cells of the glass alone, which PET-MAD quenched and r²SCAN relaxed. They are from PBE0 with 1/ε∞ of exact exchange, in one snapshot of PET-MAD's zero-point and 300 K vibrations. The channel's edges are HSE06's at r²SCAN's lattice, with the valence edge raised as spin–orbit coupling raises r²SCAN's. The code is our DFT code, but for the channel's lattice and spin–orbit shift and the glass's ε∞, which are VASP's.", "check_against_measurements": {"summary": "This method failed its check, against internal photoemission from one group on 12 channels and photoemission from seven groups on silicon. Between channels, a change in the insulator's conduction edge over the channel's valence edge was 0.68 eV off (root mean square), where 0.5 was allowed and predicting no change gives 0.70. A change of insulator was 0.69 eV off for electrons, against 0.64, and 0.87 for holes, against 0.92. Without silica, both were about twice as far off as predicting no change. Against internal photoemission, the conduction edges of insulators other than silica lay 0.5 eV too low on silicon, on average, and 0.5 eV too high on germanium. Barriers for holes were 0.7 eV too high on average, and Al₂O₃'s and HfO₂'s on silicon 0.9 to 2.3 eV too high. Nine of the alloy channels weren't compared, SiGe among them. The channel's gap, which the barrier for electrons subtracts, is unchecked, as are the density, the permittivity and the bonds.", "properties": {}}, "caveats": ["The potential feels no long-range field, and it sets where the ions near the interface end up, and so the interface's dipole. Melting eight pairs again in r²SCAN moved their mean barriers by up to 0.7 eV, and the standard errors leave that out.", "A stack has a gap if r²SCAN gives it over 0.3 eV at its one k-point. The others are averaged in, and the mean is unsound if they are the majority.", "By our own rule, a cell is partly crystallised if its cations' strongest Bragg peak is over half a perfect crystal's. Glassy ones have 0.15 to 0.4 of it, and some lie between.", "The hybrid's gaps of these glasses can miss those of real films by about 2 eV either way. Silica's is 9.9 eV against a measured 8.9 (Afanas'ev and Stesmans, 2000)."], "this_stack": {"electron_barrier_ev": 3.267, "hole_barrier_ev": 4.174, "r2scan_gap_at_one_k_point_ev": 1.711}, "mean_of_all_stacks": {"electron_barrier_ev": 2.68, "hole_barrier_ev": 4.761, "percent_with_a_gap": 90.0}, "partly_crystallised": false, "strongest_bragg_peak_of_the_cations": 0.138, "mean_atom_of_the_channel_faces": {"bonds_to_insulator_anions": 2.0, "bonds_to_insulator_cations": 0.125, "bonds_along_the_face": 0.0, "share_with_under_four_bonds": 0.125}, "largest_force_left_ev_angstrom": 0.306, "quench_ps": 13.8, "structure_from_learned_potential": {"lattice_angstrom": [[11.336, 0.0, 0.0], [0.0, 11.336, 0.0], [0.0, 0.0, 34.48]], "sites_fractional": [["Ga", 0.9843, 0.999, 0.4076], ["Ga", 0.2621, 0.2325, 0.407], ["Ga", 0.9693, 0.4448, 0.4163], ["Ga", 0.2476, 0.7452, 0.4031], ["Ga", 0.539, 0.0331, 0.4144], ["Ga", 0.7317, 0.2426, 0.393], ["Ga", 0.4881, 0.4849, 0.4231], ["Ga", 0.7713, 0.773, 0.4103], ["As", 0.1257, 0.368, 0.3723], ["As", 0.391, 0.1166, 0.3679], ["As", 0.1233, 0.8807, 0.3685], ["As", 0.3843, 0.6171, 0.3724], ["As", 0.6006, 0.3824, 0.3667], ["As", 0.8728, 0.1173, 0.3616], ["As", 0.6298, 0.8811, 0.3713], ["As", 0.877, 0.6147, 0.3761], ["Ga", 0.003, 0.2519, 0.3276], ["Ga", 0.2545, 0.0002, 0.3281], ["Ga", 0.9978, 0.7442, 0.3303], ["Ga", 0.2485, 0.4992, 0.3302], ["Ga", 0.4965, 0.2485, 0.3262], ["Ga", 0.7449, 0.9944, 0.3253], ["Ga", 0.5005, 0.7505, 0.3299], ["Ga", 0.7463, 0.4992, 0.3306], ["As", 0.125, 0.125, 0.2877], ["As", 0.375, 0.375, 0.2877], ["As", 0.125, 0.625, 0.2877], ["As", 0.375, 0.875, 0.2877], ["As", 0.625, 0.125, 0.2877], ["As", 0.875, 0.375, 0.2877], ["As", 0.625, 0.625, 0.2877], ["As", 0.875, 0.875, 0.2877], ["Ga", 0.0, 0.0, 0.2466], ["Ga", 0.25, 0.25, 0.2466], ["Ga", 0.0, 0.5, 0.2466], ["Ga", 0.25, 0.75, 0.2466], ["Ga", 0.5, 0.0, 0.2466], ["Ga", 0.75, 0.25, 0.2466], ["Ga", 0.5, 0.5, 0.2466], ["Ga", 0.75, 0.75, 0.2466], ["As", 0.125, 0.375, 0.2055], ["As", 0.375, 0.125, 0.2055], ["As", 0.125, 0.875, 0.2055], ["As", 0.375, 0.625, 0.2055], ["As", 0.625, 0.375, 0.2055], ["As", 0.875, 0.125, 0.2055], ["As", 0.625, 0.875, 0.2055], ["As", 0.875, 0.625, 0.2055], ["Ga", 0.0, 0.25, 0.1644], ["Ga", 0.25, 0.0, 0.1644], ["Ga", 0.0, 0.75, 0.1644], ["Ga", 0.25, 0.5, 0.1644], ["Ga", 0.5, 0.25, 0.1644], ["Ga", 0.75, 0.0, 0.1644], ["Ga", 0.5, 0.75, 0.1644], ["Ga", 0.75, 0.5, 0.1644], ["As", 0.125, 0.125, 0.1233], ["As", 0.375, 0.375, 0.1233], ["As", 0.125, 0.625, 0.1233], ["As", 0.375, 0.875, 0.1233], ["As", 0.625, 0.125, 0.1233], ["As", 0.875, 0.375, 0.1233], ["As", 0.625, 0.625, 0.1233], ["As", 0.875, 0.875, 0.1233], ["Ga", 0.0049, 0.998, 0.0821], ["Ga", 0.2491, 0.2477, 0.0818], ["Ga", 0.0033, 0.5027, 0.0813], ["Ga", 0.2455, 0.7515, 0.0806], ["Ga", 0.4952, 0.004, 0.0828], ["Ga", 0.7493, 0.2496, 0.0847], ["Ga", 0.4985, 0.5033, 0.084], ["Ga", 0.7503, 0.7485, 0.0826], ["As", 0.1337, 0.3784, 0.0378], ["As", 0.3745, 0.1261, 0.0415], ["As", 0.1169, 0.8732, 0.0386], ["As", 0.3732, 0.6205, 0.0417], ["As", 0.6218, 0.3709, 0.0476], ["As", 0.8765, 0.1304, 0.042], ["As", 0.6189, 0.8754, 0.0426], ["As", 0.8787, 0.6299, 0.0409], ["Ga", 0.9687, 0.2879, 0.0052], ["Ga", 0.2528, 0.997, 0.0021], ["Ga", 0.966, 0.7761, 0.9957], ["Ga", 0.2962, 0.4662, 0.9974], ["Ga", 0.4988, 0.2588, 0.0028], ["Ga", 0.7701, 0.9793, 0.0081], ["Ga", 0.5115, 0.7329, 0.0032], ["Ga", 0.7539, 0.4869, 0.0098], ["O", 0.624, 0.6127, 0.9901], ["O", 0.5521, 0.6554, 0.8579], ["O", 0.5681, 0.6375, 0.7891], ["B", 0.2221, 0.3612, 0.521], ["B", 0.519, 0.2003, 0.8128], ["O", 0.6315, 0.5109, 0.4457], ["O", 0.91, 0.847, 0.8866], ["B", 0.3816, 0.3213, 0.6352], ["O", 0.9052, 0.2809, 0.7828], ["O", 0.201, 0.6603, 0.9023], ["B", 0.2694, 0.4465, 0.5813], ["B", 0.4565, 0.4854, 0.9093], ["B", 0.4022, 0.8611, 0.9504], ["O", 0.4707, 0.8981, 0.7824], ["B", 0.0892, 0.1931, 0.5321], ["B", 0.4737, 0.9214, 0.6292], ["O", 0.481, 0.7059, 0.7301], ["O", 0.5108, 0.9353, 0.5913], ["B", 0.2583, 0.5704, 0.9224], ["O", 0.3334, 0.3954, 0.6088], ["O", 0.8027, 0.232, 0.4789], ["B", 0.154, 0.6196, 0.5684], ["O", 0.2933, 0.9819, 0.8358], ["O", 0.5169, 0.565, 0.9336], ["B", 0.2832, 0.7754, 0.5386], ["O", 0.4095, 0.3697, 0.9789], ["O", 0.2397, 0.6824, 0.6842], ["O", 0.3418, 0.5059, 0.9021], ["O", 0.9393, 0.2551, 0.6845], ["O", 0.6193, 0.1744, 0.9785], ["O", 0.6667, 0.1437, 0.4325], ["O", 0.82, 0.2872, 0.8505], ["O", 0.9822, 0.0892, 0.4506], ["O", 0.2463, 0.7808, 0.7859], ["B", 0.2969, 0.0114, 0.7155], ["B", 0.5625, 0.9436, 0.7617], ["B", 0.375, 0.1092, 0.6577], ["B", 0.0286, 0.2282, 0.6593], ["B", 0.6106, 0.5429, 0.9581], ["O", 0.4232, 0.1259, 0.8134], ["O", 0.992, 0.0556, 0.8474], ["Ti", 0.0538, 0.7974, 0.9101], ["B", 0.9096, 0.9675, 0.7013], ["O", 0.4598, 0.8138, 0.6461], ["B", 0.9437, 0.0553, 0.5645], ["O", 0.2407, 0.3529, 0.4819], ["O", 0.1117, 0.9256, 0.9333], ["O", 0.7848, 0.3039, 0.9176], ["B", 0.5918, 0.7494, 0.4766], ["Ti", 0.8672, 0.9596, 0.8334], ["O", 0.5967, 0.5216, 0.6755], ["O", 0.9268, 0.7446, 0.4877], ["O", 0.7156, 0.0383, 0.4886], ["O", 0.9646, 0.3778, 0.4666], ["B", 0.104, 0.4271, 0.6672], ["B", 0.2744, 0.5699, 0.6779], ["B", 0.4854, 0.4823, 0.6694], ["O", 0.3327, 0.8975, 0.7082], ["O", 0.6932, 0.7682, 0.456], ["O", 0.3661, 0.6097, 0.7792], ["O", 0.7978, 0.5319, 0.6629], ["O", 0.8366, 0.9895, 0.7834], ["B", 0.024, 0.1172, 0.8792], ["B", 0.6689, 0.5616, 0.4787], ["O", 0.6287, 0.877, 0.893], ["O", 0.9008, 0.8654, 0.4306], ["O", 0.6, 0.6493, 0.4998], ["O", 0.4051, 0.0963, 0.8809], ["O", 0.9457, 0.0725, 0.7167], ["O", 0.4614, 0.3686, 0.6605], ["O", 0.7431, 0.0206, 0.861], ["O", 0.3532, 0.8764, 0.9853], ["O", 0.7667, 0.1763, 0.7134], ["B", 0.5662, 0.1596, 0.7443], ["B", 0.561, 0.5856, 0.8248], ["O", 0.5211, 0.4022, 0.8919], ["O", 0.5663, 0.4652, 0.8271], ["B", 0.7318, 0.1388, 0.4681], ["O", 0.3979, 0.5677, 0.6722], ["O", 0.9335, 0.9939, 0.5985], ["O", 0.8661, 0.3839, 0.9795], ["O", 0.3748, 0.8124, 0.5605], ["Ti", 0.3125, 0.926, 0.7864], ["O", 0.2322, 0.8481, 0.5113], ["O", 0.8583, 0.8856, 0.9798], ["B", 0.8818, 0.7573, 0.8603], ["O", 0.3033, 0.1018, 0.6896], ["O", 0.202, 0.0905, 0.9623], ["B", 0.5909, 0.1052, 0.9481], ["B", 0.3703, 0.0689, 0.8441], ["O", 0.8373, 0.8932, 0.7214], ["B", 0.1814, 0.8133, 0.4776], ["O", 0.3626, 0.2039, 0.6336], ["B", 0.9398, 0.6313, 0.5827], ["O", 0.8494, 0.7949, 0.8252], ["Ti", 0.7932, 0.7075, 0.5157], ["O", 0.2403, 0.666, 0.5456], ["O", 0.7472, 0.8645, 0.5255], ["B", 0.9713, 0.021, 0.6353], ["O", 0.7292, 0.6582, 0.9149], ["O", 0.8916, 0.641, 0.8719], ["O", 0.1299, 0.1034, 0.8978], ["O", 0.0091, 0.7086, 0.9502], ["O", 0.2541, 0.0325, 0.752], ["Ti", 0.5915, 0.7265, 0.9028], ["O", 0.6679, 0.8881, 0.7613], ["O", 0.8311, 0.341, 0.42], ["O", 0.475, 0.9654, 0.5252], ["B", 0.8033, 0.4049, 0.9399], ["B", 0.4543, 0.9032, 0.5585], ["O", 0.9375, 0.9415, 0.6634], ["O", 0.6773, 0.0591, 0.9246], ["O", 0.0025, 0.4884, 0.6736], ["O", 0.9504, 0.1981, 0.897], ["B", 0.6835, 0.9857, 0.8929], ["O", 0.8402, 0.6638, 0.5632], ["O", 0.4619, 0.0178, 0.4593], ["O", 0.8679, 0.0367, 0.5345], ["O", 0.1065, 0.316, 0.6509], ["B", 0.4139, 0.0294, 0.9127], ["O", 0.583, 0.2106, 0.7801], ["B", 0.8658, 0.3149, 0.4583], ["O", 0.3704, 0.9168, 0.9163], ["B", 0.0942, 0.1196, 0.4614], ["O", 0.7792, 0.5545, 0.4926], ["B", 0.8853, 0.1721, 0.7066], ["O", 0.9395, 0.5624, 0.6143], ["O", 0.2295, 0.5534, 0.9592], ["O", 0.0267, 0.1412, 0.5609], ["O", 0.3887, 0.5038, 0.4656], ["O", 0.2124, 0.469, 0.6779], ["O", 0.5725, 0.2347, 0.7132], ["O", 0.5487, 0.2635, 0.8447], ["O", 0.5443, 0.0434, 0.7393], ["B", 0.852, 0.2612, 0.8886], ["B", 0.332, 0.4012, 0.4615], ["B", 0.8301, 0.5965, 0.9029], ["O", 0.4936, 0.7798, 0.9496], ["B", 0.2862, 0.675, 0.7994], ["O", 0.4532, 0.0225, 0.6494], ["Ti", 0.3868, 0.7576, 0.69], ["O", 0.2347, 0.7331, 0.4543], ["B", 0.7766, 0.9779, 0.5179], ["B", 0.1919, 0.6907, 0.8627], ["O", 0.6871, 0.45, 0.957], ["B", 0.478, 0.9355, 0.487], ["B", 0.6841, 0.2562, 0.7003], ["O", 0.1327, 0.3031, 0.5395], ["B", 0.5457, 0.3786, 0.854], ["O", 0.1135, 0.7775, 0.8583], ["O", 0.7146, 0.3455, 0.6763], ["B", 0.9116, 0.525, 0.6507], ["O", 0.4744, 0.0741, 0.9439], ["O", 0.4954, 0.8179, 0.4767], ["O", 0.864, 0.4954, 0.9193], ["O", 0.2548, 0.6328, 0.8354], ["B", 0.4729, 0.6533, 0.765], ["O", 0.045, 0.6693, 0.5671], ["O", 0.1782, 0.1231, 0.4328], ["O", 0.1221, 0.1362, 0.4992], ["O", 0.0793, 0.8684, 0.4648], ["B", 0.7814, 0.9249, 0.7551], ["B", 0.8664, 0.2812, 0.8157], ["O", 0.2962, 0.4268, 0.5429], ["B", 0.7031, 0.4645, 0.6722], ["O", 0.3701, 0.3365, 0.429], ["B", 0.9674, 0.8244, 0.4625], ["B", 0.1485, 0.0417, 0.9312], ["O", 0.18, 0.5233, 0.5908], ["O", 0.0372, 0.1202, 0.6418]]}, "structure_after_r2scan": {"lattice_angstrom": [[11.336, 0.0, 0.0], [0.0, 11.336, 0.0], [0.0, 0.0, 34.48]], "sites_fractional": [["Ga", 0.9839, 0.0006, 0.4066], ["Ga", 0.2627, 0.2296, 0.4092], ["Ga", 0.9677, 0.4531, 0.4164], ["Ga", 0.2578, 0.7567, 0.4064], ["Ga", 0.538, 0.041, 0.4144], ["Ga", 0.7322, 0.2456, 0.3918], ["Ga", 0.4721, 0.4824, 0.4252], ["Ga", 0.7712, 0.7734, 0.4094], ["As", 0.1242, 0.3658, 0.3741], ["As", 0.3912, 0.1211, 0.3677], ["As", 0.1255, 0.8812, 0.3693], ["As", 0.3842, 0.6214, 0.3733], ["As", 0.6003, 0.3874, 0.3678], ["As", 0.871, 0.117, 0.3611], ["As", 0.6281, 0.8844, 0.3723], ["As", 0.877, 0.6165, 0.3747], ["Ga", 0.003, 0.2522, 0.3281], ["Ga", 0.2554, 0.0015, 0.3284], ["Ga", 0.9992, 0.7453, 0.3303], ["Ga", 0.248, 0.4989, 0.3314], ["Ga", 0.4998, 0.2524, 0.3262], ["Ga", 0.7436, 0.9932, 0.3253], ["Ga", 0.5013, 0.7518, 0.3302], ["Ga", 0.7465, 0.4993, 0.3301], ["As", 0.125, 0.125, 0.2877], ["As", 0.375, 0.375, 0.2877], ["As", 0.125, 0.625, 0.2877], ["As", 0.375, 0.875, 0.2877], ["As", 0.625, 0.125, 0.2877], ["As", 0.875, 0.375, 0.2877], ["As", 0.625, 0.625, 0.2877], ["As", 0.875, 0.875, 0.2877], ["Ga", 0.0, 0.0, 0.2466], ["Ga", 0.25, 0.25, 0.2466], ["Ga", 0.0, 0.5, 0.2466], ["Ga", 0.25, 0.75, 0.2466], ["Ga", 0.5, 0.0, 0.2466], ["Ga", 0.75, 0.25, 0.2466], ["Ga", 0.5, 0.5, 0.2466], ["Ga", 0.75, 0.75, 0.2466], ["As", 0.125, 0.375, 0.2055], ["As", 0.375, 0.125, 0.2055], ["As", 0.125, 0.875, 0.2055], ["As", 0.375, 0.625, 0.2055], ["As", 0.625, 0.375, 0.2055], ["As", 0.875, 0.125, 0.2055], ["As", 0.625, 0.875, 0.2055], ["As", 0.875, 0.625, 0.2055], ["Ga", 0.0, 0.25, 0.1644], ["Ga", 0.25, 0.0, 0.1644], ["Ga", 0.0, 0.75, 0.1644], ["Ga", 0.25, 0.5, 0.1644], ["Ga", 0.5, 0.25, 0.1644], ["Ga", 0.75, 0.0, 0.1644], ["Ga", 0.5, 0.75, 0.1644], ["Ga", 0.75, 0.5, 0.1644], ["As", 0.125, 0.125, 0.1233], ["As", 0.375, 0.375, 0.1233], ["As", 0.125, 0.625, 0.1233], ["As", 0.375, 0.875, 0.1233], ["As", 0.625, 0.125, 0.1233], ["As", 0.875, 0.375, 0.1233], ["As", 0.625, 0.625, 0.1233], ["As", 0.875, 0.875, 0.1233], ["Ga", 0.002, 0.0, 0.0807], ["Ga", 0.2461, 0.2506, 0.0825], ["Ga", 0.003, 0.5031, 0.0812], ["Ga", 0.2451, 0.752, 0.0804], ["Ga", 0.4981, 0.0015, 0.0824], ["Ga", 0.7514, 0.2469, 0.084], ["Ga", 0.4958, 0.5061, 0.0839], ["Ga", 0.7497, 0.7509, 0.0819], ["As", 0.1326, 0.3798, 0.0378], ["As", 0.3737, 0.1285, 0.0437], ["As", 0.1192, 0.8746, 0.0378], ["As", 0.3706, 0.6214, 0.0402], ["As", 0.6226, 0.3735, 0.0488], ["As", 0.8706, 0.1258, 0.0386], ["As", 0.6233, 0.878, 0.0402], ["As", 0.88, 0.6323, 0.0407], ["Ga", 0.9669, 0.2878, 0.0059], ["Ga", 0.2579, 0.0003, 0.0029], ["Ga", 0.9672, 0.7783, 0.9955], ["Ga", 0.2956, 0.4645, 0.9963], ["Ga", 0.4969, 0.2612, 0.006], ["Ga", 0.759, 0.9866, 0.9978], ["Ga", 0.5136, 0.7328, 0.0032], ["Ga", 0.7536, 0.4891, 0.0108], ["O", 0.624, 0.6098, 0.9903], ["O", 0.5368, 0.6627, 0.8592], ["O", 0.5336, 0.67, 0.7904], ["B", 0.1955, 0.3678, 0.515], ["B", 0.4871, 0.2198, 0.8058], ["O", 0.6018, 0.4739, 0.4565], ["O", 0.9195, 0.8439, 0.8903], ["B", 0.4089, 0.3287, 0.6264], ["O", 0.91, 0.2806, 0.7874], ["O", 0.1962, 0.6441, 0.8983], ["B", 0.2834, 0.4402, 0.5741], ["B", 0.4624, 0.4874, 0.9071], ["B", 0.4175, 0.8751, 0.9493], ["O", 0.4323, 0.9106, 0.7763], ["B", 0.0746, 0.1941, 0.5333], ["B", 0.4907, 0.9403, 0.628], ["O", 0.4786, 0.7205, 0.7256], ["O", 0.5263, 0.9587, 0.5903], ["B", 0.2588, 0.5587, 0.9191], ["O", 0.3672, 0.3875, 0.595], ["O", 0.8044, 0.235, 0.4777], ["B", 0.1775, 0.6249, 0.5764], ["O", 0.2645, 0.0, 0.8313], ["O", 0.5142, 0.5621, 0.9347], ["B", 0.2788, 0.7983, 0.5464], ["O", 0.4106, 0.3679, 0.9794], ["O", 0.2611, 0.6774, 0.6696], ["O", 0.3467, 0.4996, 0.8992], ["O", 0.9685, 0.2724, 0.7012], ["O", 0.6141, 0.163, 0.9849], ["O", 0.6687, 0.1479, 0.4314], ["O", 0.8189, 0.2856, 0.8542], ["O", 0.9971, 0.1021, 0.4461], ["O", 0.2151, 0.7868, 0.7844], ["B", 0.2813, 0.0099, 0.7075], ["B", 0.5314, 0.9614, 0.7612], ["B", 0.381, 0.1204, 0.6558], ["B", 0.0276, 0.2431, 0.6679], ["B", 0.609, 0.5385, 0.9587], ["O", 0.3962, 0.1403, 0.8076], ["O", 0.9913, 0.0571, 0.8488], ["Ti", 0.0653, 0.7911, 0.9112], ["B", 0.8823, 0.9891, 0.7081], ["O", 0.4828, 0.8295, 0.6433], ["B", 0.9287, 0.0678, 0.5684], ["O", 0.2018, 0.371, 0.4753], ["O", 0.1304, 0.9181, 0.9338], ["O", 0.7841, 0.2902, 0.922], ["B", 0.5899, 0.7437, 0.4719], ["Ti", 0.862, 0.9639, 0.8398], ["O", 0.6287, 0.5267, 0.6706], ["O", 0.9398, 0.7079, 0.4737], ["O", 0.7314, 0.0335, 0.4837], ["O", 0.9465, 0.4016, 0.4682], ["B", 0.1317, 0.4345, 0.6625], ["B", 0.3057, 0.567, 0.6671], ["B", 0.5186, 0.4891, 0.6608], ["O", 0.3176, 0.8987, 0.6975], ["O", 0.7004, 0.7337, 0.4549], ["O", 0.3413, 0.6283, 0.7686], ["O", 0.8362, 0.5244, 0.6715], ["O", 0.8133, 0.0043, 0.7924], ["B", 0.0261, 0.1162, 0.881], ["B", 0.6324, 0.5527, 0.4842], ["O", 0.6447, 0.8687, 0.8946], ["O", 0.9012, 0.8665, 0.4295], ["O", 0.5563, 0.6489, 0.4932], ["O", 0.3892, 0.1068, 0.8752], ["O", 0.944, 0.0788, 0.7257], ["O", 0.4974, 0.379, 0.6478], ["O", 0.7573, 0.0308, 0.8753], ["O", 0.3713, 0.8949, 0.9843], ["O", 0.7781, 0.1979, 0.7208], ["B", 0.5511, 0.1726, 0.7386], ["B", 0.531, 0.6056, 0.8235], ["O", 0.5361, 0.4188, 0.8868], ["O", 0.5256, 0.485, 0.821], ["B", 0.7375, 0.1401, 0.4659], ["O", 0.4293, 0.5715, 0.6647], ["O", 0.9062, 0.0154, 0.6034], ["O", 0.8659, 0.3872, 0.9807], ["O", 0.3624, 0.8664, 0.563], ["Ti", 0.2762, 0.9343, 0.7825], ["O", 0.2037, 0.8428, 0.5189], ["O", 0.8617, 0.8854, 0.9779], ["B", 0.8851, 0.7575, 0.8636], ["O", 0.2978, 0.1065, 0.6844], ["O", 0.2055, 0.0915, 0.9627], ["B", 0.5909, 0.1048, 0.952], ["B", 0.3469, 0.0823, 0.8391], ["O", 0.8013, 0.9229, 0.7278], ["B", 0.1817, 0.8247, 0.481], ["O", 0.3729, 0.2177, 0.6331], ["B", 0.9576, 0.6289, 0.5824], ["O", 0.8475, 0.8006, 0.8295], ["Ti", 0.8161, 0.6973, 0.5089], ["O", 0.2683, 0.6862, 0.5604], ["O", 0.7813, 0.8564, 0.5166], ["B", 0.937, 0.045, 0.6406], ["O", 0.7269, 0.6481, 0.9158], ["O", 0.8919, 0.6399, 0.874], ["O", 0.1318, 0.0984, 0.8988], ["O", 0.0177, 0.7049, 0.9514], ["O", 0.2263, 0.0246, 0.7426], ["Ti", 0.5924, 0.7224, 0.9037], ["O", 0.6382, 0.9181, 0.7708], ["O", 0.8393, 0.3384, 0.4177], ["O", 0.5078, 0.9593, 0.5231], ["B", 0.8, 0.3983, 0.9415], ["B", 0.4654, 0.9264, 0.5581], ["O", 0.894, 0.9705, 0.6689], ["O", 0.6786, 0.0251, 0.94], ["O", 0.045, 0.5167, 0.6651], ["O", 0.9548, 0.198, 0.8993], ["B", 0.6962, 0.974, 0.9028], ["O", 0.8795, 0.662, 0.5545], ["O", 0.467, 0.0364, 0.4608], ["O", 0.8592, 0.0433, 0.5372], ["O", 0.1096, 0.3192, 0.6536], ["B", 0.421, 0.051, 0.9078], ["O", 0.5494, 0.2349, 0.7728], ["B", 0.8615, 0.3235, 0.4576], ["O", 0.3954, 0.9347, 0.9153], ["B", 0.1041, 0.1194, 0.4636], ["O", 0.739, 0.5542, 0.5022], ["B", 0.8992, 0.1888, 0.7184], ["O", 0.919, 0.5577, 0.6112], ["O", 0.2293, 0.5424, 0.9559], ["O", 0.0157, 0.1499, 0.5646], ["O", 0.3431, 0.5269, 0.4578], ["O", 0.2488, 0.4622, 0.6689], ["O", 0.5827, 0.2351, 0.7062], ["O", 0.5158, 0.2824, 0.8379], ["O", 0.5222, 0.0569, 0.7366], ["B", 0.8522, 0.2554, 0.8919], ["B", 0.3001, 0.4179, 0.4574], ["B", 0.8282, 0.5886, 0.9031], ["O", 0.4969, 0.7808, 0.9487], ["B", 0.2653, 0.6816, 0.7938], ["O", 0.4652, 0.037, 0.65], ["Ti", 0.3944, 0.7671, 0.6826], ["O", 0.2617, 0.7727, 0.4575], ["B", 0.7913, 0.9758, 0.514], ["B", 0.1861, 0.6813, 0.8591], ["O", 0.6837, 0.4442, 0.9578], ["B", 0.497, 0.9457, 0.4841], ["B", 0.6982, 0.2623, 0.6997], ["O", 0.1107, 0.3092, 0.5353], ["B", 0.5258, 0.3962, 0.8478], ["O", 0.1114, 0.772, 0.8574], ["O", 0.735, 0.3441, 0.6737], ["B", 0.9354, 0.5312, 0.6495], ["O", 0.4852, 0.1149, 0.9341], ["O", 0.5216, 0.8395, 0.4664], ["O", 0.859, 0.4838, 0.9178], ["O", 0.2483, 0.6304, 0.8299], ["B", 0.4528, 0.6736, 0.7606], ["O", 0.0691, 0.6743, 0.5786], ["O", 0.2051, 0.1224, 0.4423], ["O", 0.107, 0.1244, 0.5032], ["O", 0.076, 0.8664, 0.4654], ["B", 0.7527, 0.9493, 0.763], ["B", 0.8684, 0.2803, 0.8199], ["O", 0.2825, 0.4243, 0.5347], ["B", 0.7325, 0.4647, 0.6714], ["O", 0.3629, 0.3419, 0.4321], ["B", 0.9723, 0.8116, 0.4577], ["B", 0.1559, 0.0376, 0.9319], ["O", 0.2007, 0.5139, 0.5903], ["O", 0.0038, 0.1428, 0.6473]]}, "definitions": "The barrier for holes is the channel's valence edge less the insulator's, and that for electrons is the insulator's conduction edge less the channel's. By our own rule, the glass's valence edge passes over one filled level for every 20 anions, which in oxides usually puts it 0.2 to 0.7 eV under the highest, and with nitrogen can put it further. Its conduction edge passes over up to as many empty levels that are spread over fewer than ten atoms.", "run_times": ["r²SCAN and HSE06 on the channel's crystal in our DFT code (8 atoms): 46 s on 16 vCPUs (Intel Xeon).", "melt, quench and vibrations of the glass with PET-MAD, 6 runs (130 atoms): 2,050 to 2,421 s each on 4 vCPUs (Intel Xeon).", "r²SCAN relaxation of the glass in our DFT code, 6 runs (130 atoms): 234 to 874 s each on 16 vCPUs (AMD EPYC).", "levels of the glass in our DFT code, once with HSE06 and twice with dielectric-dependent PBE0, 6 runs (130 atoms): 256 to 439 s each on 16 vCPUs (AMD EPYC).", "melt and quench of the insulator on the channel with PET-MAD, 10 runs (258 atoms): 998 to 2,113 s each on 16 vCPUs (AMD EPYC, Intel Xeon).", "r²SCAN relaxation of the stack in our DFT code, 10 runs (258 atoms): 257 to 574 s each on 16 vCPUs (AMD EPYC, Intel Xeon)."]}